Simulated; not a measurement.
{"formula": "SrAu3Zn2", "space_group": "Cmcm", "property": "Bader charges", "method": {"name": "r²SCAN, with Bader's analysis of the density", "program": "our DFT code", "known_error": "In our tests on over 100 crystals, our DFT code's and VASP's mean charges of an element differed by 0.01 e in the median, and by about 0.3 e at most, in perchlorates, where our DFT code's match a calculation with all the electrons."}, "notes": ["Sites are numbered by element in the order of the structure's list, and are given only where an element's atoms differ by 0.05 e or more.", "A Bader charge is not an oxidation state: in a salt it's usually smaller, and in an alloy it also counts how the atoms share the space.", "Our own script averages the atoms' charges, and gives any maximum of the density on a bond between two like atoms of a non-metal or metalloid to those atoms.", "Electrons between the atoms, as in an electride, count as an atom's unless the density has a maximum there.", "The values leave out spin–orbit coupling."], "values": {"mean_charges_e": {"Sr": 1.48, "Au": -0.77, "Zn": 0.41}, "charges_of_unlike_sites_e": {"Au1": -0.66, "Au2": -0.82}, "mean_basin_volumes_Å3": {"Sr": 20.4, "Au": 25.6, "Zn": 13.9}}, "structure": {"cell": {"a": 10.677, "b": 8.758, "c": 5.356}, "sites": [["Sr", "4c", 0, 0.1895, 0.25], ["Au", "4c", 0, 0.566, 0.25], ["Au", "8g", 0.1888, 0.7821, 0.25], ["Zn", "8e", 0.2888, 0, 0]], "relaxed_in": "r²SCAN", "starting_structure": "a calculated one from the Alexandria database"}, "ground_state": {"method": "r²SCAN", "program": "our DFT code", "energy_above_hull_meV_per_atom": 6, "magnetic_order": "none"}, "run_times": {"this_property": ["Our DFT code, r²SCAN single point with Bader charges (12 atoms, 360 k-points): 16 s on 16 vCPUs (AMD EPYC)."]}}